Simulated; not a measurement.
{"formula": "ScNi5Sb", "space_group": "P4/mmm", "property": "relaxed structure and formation energy", "method": {"name": "r²SCAN", "program": "dft", "known_error": "On alloys and other crystals with few anions or none in our tests, it missed measured formation enthalpies by 0.05 eV per atom and volumes by 1.5% on average. Its competing phases and elements may have used any of our builds. Put on one zero, their energies agreed within 0.13 meV per atom in nine of ten, but about one magnetic run in fifty ended in another state."}, "notes": ["A learned potential took the relaxation's first steps, and DFT finished it. No distortion of lower symmetry was looked for, except any that an order of spins or orbitals brings, so the crystal may be unstable against one.", "The values with spin–orbit coupling rest on a further run, with no atom moved. All the others leave it out.", "The hull is built from a list of measured and predicted phases of these elements, in the same method. Most of those were relaxed by a learned potential and then loosely by DFT, which in a few left the potential's cell as it was.", "In our tests the cohesive energies of 22 transition metals missed by 0.4 eV per atom on average, and a compound carries its elements' errors in proportion.", "The states at the Fermi level are averaged over about 0.1 eV.", "A label such as Ni1 counts that element's sites, in the structure's order.", "The formation energy is relative to hcp Sc (ferromagnetic in r²SCAN, unlike the real metal; the moments lower that metal by about 40 meV per Sc atom), ferromagnetic fcc Ni and rhombohedral Sb.", "Our list of phases has no other structure of this formula, so none was compared."], "structure": {"cell": {"a": 3.694, "c": 7.072}, "sites": [["Sc", "1a", 0, 0, 0], ["Ni", "1c", 0.5, 0.5, 0], ["Ni", "4i", 0, 0.5, 0.2571], ["Sb", "1d", 0.5, 0.5, 0.5]], "relaxed_in": "r²SCAN", "before_relaxation": {"source": "a guess, made by putting other elements into a known structure and scaling its cell", "space_group": "P4/mmm", "cell": {"a": 3.777, "c": 6.775}, "sites": [["Sc", "1a", 0, 0, 0], ["Ni", "1c", 0.5, 0.5, 0], ["Ni", "4i", 0, 0.5, 0.2665], ["Sb", "1d", 0.5, 0.5, 0.5]]}}, "values": {"formation_energy_eV_per_atom": -0.214, "energy_above_hull_meV_per_atom": 209, "cohesive_energy_eV_per_atom": 4.48, "band_gap_eV": 0.0, "states_at_fermi_level_per_eV_per_atom": 0.18, "unenhanced_sommerfeld_coefficient_mJ_per_K2_per_mol_of_atoms": 0.43, "density_g_per_cm3": 7.92, "volume_Å3_per_atom": 13.79, "magnetic_order": "none", "formation_energy_with_spin_orbit_eV_per_atom": -0.212, "band_gap_with_spin_orbit_eV": 0.0, "states_at_fermi_level_with_spin_orbit_per_eV_per_atom": 0.18, "dimensions_of_bonding": 3, "is_polar": false, "nearest_neighbours_Å": {"Ni–Sb": 2.52, "Ni–Ni": 2.59, "Sc–Ni": 2.59}, "neighbours": {"Sc": "12 Ni (8 at 2.59 and 4 at 2.61 Å) [cuboctahedron]", "Ni1": "8 Ni at 2.59 Å and 4 Sc at 2.61 Å [cuboctahedron]", "Ni2": "2 Sb at 2.52 Å, 2 Sc at 2.59 Å and 6 Ni (2 at 2.59 and 4 at 2.61 Å)", "Sb": "8 Ni at 2.52 Å [distorted cube]"}, "shortest_distances_of_other_pairs_Å": {"Sc–Sc": 3.69, "Sb–Sb": 3.69}, "lowest_mixture_of_other_formulas": [{"formula": "Ni", "share_of_atoms": 0.571}, {"formula": "ScNiSb", "space_group": "F-43m", "share_of_atoms": 0.429, "formation_energy_eV_per_atom": -0.986, "structure_is_from": "the Materials Project"}], "energy_above_that_mixture_meV_per_atom": 209}, "notes_on_the_results": {"notes": ["No lower state came from starting with parallel spins.", "Its electrons could fill whole bands, but these overlap the next by at least 1.39 eV."]}, "run_times": {"relaxation_and_ground_state": ["The learned potential PET-OMat, first guess at the structure, which DFT may not use (7 atoms): 11 s on 4 vCPUs (AMD EPYC).", "r²SCAN single point, 5 runs (7 atoms): from 7 s (384 k-points, light settings) to 13 s (384 k-points, spin-polarised, light settings) on 4 vCPUs (AMD EPYC), summing to 53 s.", "r²SCAN relaxation (7 atoms, 384 k-points, 5 steps): 19 s on 4 vCPUs (AMD EPYC).", "r²SCAN relaxation (7 atoms, 968 k-points, 6 steps): 13 s on 16 vCPUs (AMD EPYC).", "r²SCAN single point with band energies (7 atoms, 486 k-points, bands at 214 k-points): 19 s on 4 vCPUs (AMD EPYC).", "r²SCAN single point with density of states (7 atoms, 216 k-points, 1,728-point k-mesh for the density of states): 15 s on 4 vCPUs (AMD EPYC).", "r²SCAN+SOC single point with density of states (7 atoms, 216 k-points, 1,728-point k-mesh for the density of states): 18 s on 16 vCPUs (AMD EPYC).", "Together these used 16 vCPU-minutes."]}}